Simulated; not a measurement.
{"property": "capture of carriers at a defect's level", "host": "crystalline InGaZnO₄, with Ga and Zn ordered in rows", "formula": "InGaZnO4", "space_group": "P2/m", "defect": "S on a site of O", "symbol": "S_O", "level": "(+2/+1)", "lies_on": "site 3 of O's 4 kinds (2 Ga and 2 Zn at a mean 2.03 Å in the crystal)", "method": "Every value is calculated by DFT, and not measured, in our plane-wave PAW DFT code. Each is under its method's name: the screened hybrid HSE06; DD-r²SCAN, which is r²SCAN with a share of 1/ε∞ = 0.247 of unscreened exact exchange; the middle-range hybrid HISS; or plain r²SCAN, whose gap is too narrow. The cell has 168 sites, on r²SCAN's lattice, with one mean-value k-point and smooth cutoffs centred on 510 eV (HSE06 and HISS) and 540 eV (DD-r²SCAN and r²SCAN). Each charge's start came from a search of many sites, shapes and spins in r²SCAN and HSE06. HSE06 relaxed those starts. To find two states that a downhill path joins, one charge's structure is then given the other charge and relaxed. Each method relaxed both states at those spins, and followed each along the line through the minima, with closed shells kept unpolarised. Lower electronic states were searched for at both minima's structures, and not at the other points. The points take a looser SCF tolerance than the default, which moved a test's energy by under 0.2 meV. Where the carrier leaves its orbital on the defect, the difference of the two curves is extended as a straight line. Levels have Kumagai and Oba's correction (Phys. Rev. B 89, 195205), and count from that method's own band edges. The ions beyond the cell are added, as a second vibration that a point charge displaces, to the relaxation energies, Huang–Rhys factors, light, barriers and cross-sections. Cross-sections follow Alkauskas, Yan and Van de Walle (Phys. Rev. B 90, 075202), on each method's anharmonic curves. All take HSE06's electron–phonon coupling with the bands within 26 meV of the edge, uncorrected for the cell's charge, and a point charge's Sommerfeld factor at HSE06's harmonic mean mass. That analysis is by our own code. There is no spin–orbit coupling, dispersion term, vibrational entropy or narrowing of the gap by vibrations.", "lab_check": {"result": "This kind missed most of the marks that were set before it was compared with measurements. Only its levels passed. The figures are HSE06's, mostly for Si, Ge and GaN, and no gate oxide or silicon nitride was checked.", "levels": "Passed in HSE06 and DD-r²SCAN, and missed in the other two. 55 of 57 were found, and missed by 0.13 eV on average (10% of the gap), and by up to 0.67. DD-r²SCAN's missed by 0.13, HISS's by 0.18 and r²SCAN's by 0.28. Differences within a host missed by 0.14 eV, which is 90% of their mean size, though those over 0.2 eV had the right sign in 93% of pairs. The only three in oxides (Ga₂O₃ and ZnO) were all about 0.4 eV too shallow (34 to 71% of their depth). HSE06's gaps of GaN and AlN are 8% too narrow, and the other hybrids' 5 to 16% too wide. Oxides' gaps may be further off.", "relaxation_energies": "Missed. 20 were too large by 0.17 eV on average (53% of the measured mean), as an offset and not a factor, and the other hybrids' were larger still. In GaN about 0.07 eV of that comes from how the measured ones are defined. Changes within a host were good to 28%, and those over 0.1 eV had the right sign in 96% of pairs. Ten phonon energies were 37% too low, largely as they leave out the ions beyond the cell.", "light": "Missed. All 16 energies were too low, by 0.45 eV on average (17%; DD-r²SCAN's missed by 12% and HISS's by 11%) and by up to 1.3 in ZnO, though changes over 0.2 eV within a host all had the right sign. Ten widths in GaN were within 11% on average, but their order was unreliable.", "cross_sections": "Missed badly. 30 of 44 got a value. The 16 that release under three times their relaxation energy were off by a median factor of 10, and by up to 10⁵. The other 14 were off by a median factor of about 6,000, and by up to 10¹⁰ or more, nearly all too low, as were all 7 at attractive centres.", "barriers": "Missed. The cross-sections' own had a value for only 11, which missed by 0.02 eV on average, or as much as their size. Of the 16 classical barriers on the curves, 8 were under 0.1 eV, and the rest were 0.12 to 2.3 eV. So a high barrier or a small cross-section here doesn't show that the real capture is slow."}, "known_error": "A random sample, of 69 levels of 25 defects, was repeated in HSE06 in a cell about twice as large, at one k-point. In gaps over 2 eV the levels moved by 0.3% of the gap on average, the relaxation energies by 1.5% of their mean and the barriers by 5% of theirs. In narrower gaps those were 1.3%, 7% and 27%, the last mostly in a few cases. Cross-sections typically moved under twofold, but at worst by over 10⁵ (in Ge). By the later, fuller set of those repeats, about one in nine distances between the minima, and one in seven Huang–Rhys factors, moved by 10% or more. Searching 26 crossings in all coordinates changed their barriers by about 20% of their mean, and lowered 5 by over 0.1 eV. In a small cell, VASP's HSE06 repeated 172 sums of the two relaxation energies to 0.3% of their mean in the wider gaps, and to 0.5% in the narrower. In one more it ended in another electronic state, and was 55% higher. A barrier that rests on an extended curve is rough. Searching 47 defects again, with three times the random moves, found a state that was over 0.1 eV lower at 5 of their 154 stable charges (3%), all in oxides.", "definitions": "Q is the mass-weighted distance along the straight line from the higher charge's minimum (x = 0) to the lower's (x = 1). A charge's relaxation energy is its energy at the other's structure above its own minimum. Its phonon energy is from the cell's curvature along Q about that minimum, and its Huang–Rhys factor counts the phonons in its relaxation. A barrier on the curves is the least classical energy at which the two states meet, with the carrier at its band's edge. Tunnelling or a crossing off the line can make a real activation energy far lower, and a repulsive centre's field adds to it. Marcus's is (released − λ)²/4λ, for the mean relaxation energy λ, where the two are within twofold. A capture is inverted if it releases more than the final charge's relaxation energy. Light's energies are vertical ones, between the level and that band's edge. They're given where they lie in the gap and both charges keep the carrier on the defect, and don't show that it glows. A width is at half height, for a Gaussian. It takes one vibration along the line for all those in the cell, and so is narrower than they would give wherever soft and stiff ones both take part. A cross-section is for direct capture by many phonons alone, into one final structure, and is the coefficient over √(3kT/m), with the density-of-states mass. It leaves out capture through excited or hydrogen-like states, other vibrations, Auger capture and light, so a real one can be far larger. The carrier is taken to be in its band, though many oxides trap holes by themselves. A host's atom between the sites, with an empty site beside it, has sometimes just swung aside by about 1 Å, with its bonds whole. A small v is a vacancy.", "notes_with_values_in_HSE06_unless_they_name_another_method": ["Some of these results are doubtful; see the notes after them."], "band_gap_eV": {"HSE06": 3.02, "DD-r²SCAN": 4.08, "HISS": 4.04, "r²SCAN": 1.79}, "level_above_valence_band_eV": {"HSE06": 0.98, "DD-r²SCAN": 1.43, "HISS": 1.54, "r²SCAN": -0.28}, "distance_between_the_minima_u½Å": {"HSE06": 8.62, "DD-r²SCAN": 8.49, "HISS": 8.44, "r²SCAN": 8.84}, "longest_move_of_an_atom_Å": {"HSE06": 0.67, "DD-r²SCAN": 0.7, "HISS": 0.74, "r²SCAN": 0.68}, "part_of_each_relaxation_energy_from_ions_beyond_the_cell_eV": 0.26, "states": [{"charge": 2, "net_spin_μB": 0, "structure_in_HSE06": "One S lies 0.53 Å from a 4-fold site of O, with 1 O at 1.68 Å, 2 Ga at 2.20 to 2.41 Å and 2 Zn at 2.43 to 2.59 Å.", "relaxation_is_a_rough_one_from_an_extended_curve_in": "r²SCAN", "relaxation_energy_eV": {"HSE06": 1.75, "DD-r²SCAN": 1.96, "HISS": 2.33, "r²SCAN": 0.76}, "phonon_energy_meV": {"HSE06": 36, "DD-r²SCAN": 38, "HISS": 41, "r²SCAN": 31}, "Huang_Rhys_factor": {"HSE06": 45.0, "DD-r²SCAN": 49.0, "HISS": 54.0, "r²SCAN": 20.0}}, {"charge": 1, "net_spin_μB": 1, "structure_in_HSE06": "One S lies on a 4-fold site of O, with 2 Ga at 2.25 Å, 2 Zn at 2.27 to 2.46 Å and 2 O at 2.78 to 2.79 Å.", "relaxation_is_a_rough_one_from_an_extended_curve_in": "HSE06, DD-r²SCAN, HISS and r²SCAN", "relaxation_energy_eV": {"HSE06": 3.13, "DD-r²SCAN": 3.41, "HISS": 3.57, "r²SCAN": 3.07}, "phonon_energy_meV": {"HSE06": 21, "DD-r²SCAN": 22, "HISS": 24, "r²SCAN": 21}, "Huang_Rhys_factor": {"HSE06": 140.0, "DD-r²SCAN": 150.0, "HISS": 140.0, "r²SCAN": 140.0}}], "electron_capture": {"reaction": "S_O(+2) + e⁻ → S_O(+1)", "centre": "attractive", "energy_released_eV": {"HSE06": 2.04, "DD-r²SCAN": 2.65, "HISS": 2.5, "r²SCAN": 2.07}, "barrier_rests_on_an_extended_curve_in": "HSE06, DD-r²SCAN, HISS and r²SCAN", "barrier_on_the_curves_eV": {"DD-r²SCAN": 0.08}, "Marcus's_barrier_eV": {"HSE06": 0.02, "DD-r²SCAN": 0.0, "HISS": 0.02}, "no_cross_section": "No usable electron–phonon coupling was obtained."}, "hole_capture": {"reaction": "S_O(+1) + h⁺ → S_O(+2)", "centre": "repulsive", "energy_released_eV": {"HSE06": 0.98, "DD-r²SCAN": 1.43, "HISS": 1.54, "r²SCAN": -0.28}, "barrier_rests_on_an_extended_curve_in": "r²SCAN", "Marcus's_barrier_eV": {"HSE06": 0.22, "DD-r²SCAN": 0.15, "HISS": 0.17}, "no_cross_section": "No usable electron–phonon coupling was obtained."}, "agreement_between_methods": {"the_level_lies": {"in the gap's lower half": "HSE06, DD-r²SCAN and HISS", "outside the gap": "r²SCAN"}, "the_lower_barrier_on_the_curves_is": {"the electron's": "HSE06, DD-r²SCAN, HISS and r²SCAN"}, "the_electron's_capture_is": {"not inverted": "HSE06, DD-r²SCAN, HISS and r²SCAN"}, "the_hole's_capture_is": {"not inverted": "HSE06, DD-r²SCAN, HISS and r²SCAN"}, "range_of_λ_among_the_hybrids_as_percent_of_its_mean": 19}, "atoms_in_HSE06": {"orbital_that_takes_the_carrier": "By Löwdin's projections at x = 0.5 and one k-point, which can make like atoms differ, it has 46% on S1 (mostly p) and 28% on O1 (mostly p), and 1% on the half of the atoms that is furthest from the defect.", "bonds_and_near_distances_that_change_most_Å_from_+2_to_+1": ["O1–S1 1.676 → 2.777", "O1–Zn3 2.505 → 1.986", "Ga3–O1 2.298 → 1.874", "Ga2–O2 2.146 → 2.361", "Ga2–S1 2.414 → 2.253", "Zn1–S1 2.428 → 2.272"], "columns": "atom | place at x = 0, in Å from the defect's middle | move to x = 1, in Å | moments at x = 0 and 1, in μB | Bader charges likewise", "nearest_atoms": ["S1 | 0.00 0.00 0.00 | 0.05 0.49 -0.29 | 0.00 0.51 | -0.02 -0.65", "O1 | -0.09 -0.82 1.46 | 0.04 -0.63 0.23 | 0.00 0.09 | -1.21 -1.29", "Ga1 | 0.00 -1.98 -0.96 | -0.01 0.25 0.32 | 0.00 0.01 | 1.85 1.89", "Ga2 | -1.83 1.50 -0.49 | -0.07 0.06 -0.15 | 0.00 0.01 | 1.90 1.88", "Zn1 | 1.82 1.51 -0.57 | 0.17 0.11 -0.13 | 0.00 0.02 | 1.29 1.28", "Zn2 | -0.01 0.97 2.41 | 0.05 -0.47 -0.23 | 0.00 0.06 | 1.33 1.33", "O2 | -1.73 1.50 1.65 | 0.05 -0.11 0.05 | 0.00 0.09 | -1.32 -1.30", "O3 | 1.58 1.38 -2.52 | 0.04 0.03 -0.08 | 0.00 0.07 | -1.30 -1.28", "Ga3 | -1.71 -2.39 1.89 | 0.07 0.00 0.09 | 0.00 0.00 | 1.98 1.99", "Zn3 | 1.76 -2.42 2.00 | -0.09 0.04 0.06 | 0.00 0.00 | 1.35 1.36"]}, "curves_in_HSE06": {"columns": "x | Q in u½Å | the cell's energy in eV above its own minimum, of S_O(+2) | of S_O(+1). Brackets mark a point that the curve leaves out, as one charge's electrons are changing their state there or before it, and a dash one that wasn't obtained.", "points": ["-0.37 | -3.20 | 2.647 | (4.935)", "-0.29 | -2.51 | 1.441 | (3.737)", "-0.21 | -1.78 | 0.627 | (2.931)", "-0.14 | -1.24 | 0.274 | (2.583)", "0.00 | 0.00 | 0.000 | (2.309)", "0.17 | 1.44 | 0.219 | 1.947", "0.33 | 2.87 | 0.656 | 1.220", "0.50 | 4.31 | 1.071 | 0.670", "0.67 | 5.75 | 1.325 | 0.309", "0.83 | 7.19 | 1.421 | 0.089", "1.00 | 8.62 | 1.487 | 0.000", "1.22 | 10.51 | (1.802) | 0.224", "1.35 | 11.65 | (2.221) | 0.618", "1.51 | 13.05 | (3.026) | 1.408", "1.68 | 14.51 | (4.221) | 2.600"]}, "host_crystal": {"primitive_cell_Å": ["6.6346 0.0248 0.0275", "-1.6479 2.8543 0.0000", "1.6985 0.9806 8.6074"], "supercell_matrix": [[-2, -3, 1], [0, 3, -1], [-1, -3, -1]], "nearest_image_Å": 13.2, "means_over_directions_in_r²SCAN": {"optical_permittivity": 4.05, "static_permittivity": 11.9, "mean_longitudinal_optical_phonon_meV": 70}, "masses_of_one_band_and_valley_in_HSE06": {"electron": {"density_of_states": 0.25, "harmonic_mean": 0.25}, "hole": {"density_of_states": 2.1, "harmonic_mean": 1.7}}}, "notes_on_the_results": {"notes_with_values_in_HSE06_unless_they_name_another_method": ["This S_O(+2) lies 0.43 eV above the lowest that was found at that charge, which lies on site 1 of O's 4 kinds (2 Ga and 2 Zn at a mean 1.99 Å in the crystal). The level between the two charges' lowest states, which needs a change of site, is at 1.41 eV from the valence band's edge.", "S_O(+2) is never the lowest charge (a negative U), by at least 0.12 eV: +6 and 0 are equal at 1.10 eV from the valence band's edge, though their lowest states and its own aren't all on one kind of site.", "At the other charge's structure S_O(+2) has a lower electronic state than the one whose values are given: by 0.13 eV in HSE06 (net spin 2 μB), 0.17 eV in DD-r²SCAN (net spin 2 μB) and 0.14 eV in HISS (net spin 0 μB).", "S_O(+1) is never the lowest charge (a negative U), by at least 0.42 eV: +6 and 0 are equal at 1.10 eV from the valence band's edge, though their lowest states and its own aren't all on one kind of site.", "In HSE06, DD-r²SCAN and HISS an atom moves by over 0.6 Å, so one straight vibration describes the change only roughly.", "In r²SCAN the level lies outside the gap, so one of the two charges would give up its carrier to a band.", "In r²SCAN a curve has a hump between the minima, so the straight line is a poor path, and its barriers, phonon energies and cross-sections may be far off."]}, "run_times": ["HSE06 relaxation and search for lower electronic states in our DFT code, 4 runs (168 atoms): 19 to 28 s each on one H200.", "HSE06 in our DFT code: both charges' relaxations, the points of both curves, and the searches for lower electronic states (168 atoms): 233 s on one H200.", "HSE06 relaxation of the perfect supercell, and band edges in the primitive cell, in our DFT code (168 atoms): 20 s on one H200.", "DD-r²SCAN in our DFT code: both charges' relaxations, the points of both curves, and the searches for lower electronic states (168 atoms): 351 s on one H200.", "DD-r²SCAN relaxation of the perfect supercell, and band edges in the primitive cell, in our DFT code (168 atoms): 27 s on one H200.", "HISS in our DFT code: both charges' relaxations, the points of both curves, and the searches for lower electronic states (168 atoms): 311 s on one H200.", "HISS relaxation of the perfect supercell, and band edges in the primitive cell, in our DFT code (168 atoms): 41 s on one H200.", "r²SCAN in our DFT code: both charges' relaxations, the points of both curves, and the searches for lower electronic states (168 atoms): 762 s on 32 vCPUs (AMD EPYC).", "r²SCAN relaxation of the perfect supercell, and band edges in the primitive cell, in our DFT code (168 atoms): 18 s on 32 vCPUs (AMD EPYC)."]}